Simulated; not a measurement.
{"step": "SiCl2CH3* → CH3* + SiCl2*", "face": "Mo₃Si(110)", "about": "Part of a network of reactions for the thermal atomic layer deposition of Mo3Si on itself. The slab was cut from the crystal at rev-vdW-DF2's lattice (a = 4.891 Å), and is 6.7 Å thick, with its lowest 44% of atoms held and Si outermost. In rev-vdW-DF2 it had the lowest surface energy of 15 endings of 5 low-index faces that aren't polar, each in its smallest cell, at chemical potentials midway between those of the film's equilibria with its two neighbouring solids. In rev-vdW-DF2's tests of this slab with Cl, CO and an adatom, a finer k-mesh than the energies' moved an energy of adsorption by up to 0.008 eV (0.5%), a wider cell (where the site was the same) by 0.005 eV (0.3%), and more held layers by 0.05 eV (3.1%), where the percentages are of those energies' mean size.", "method": "Plane-wave PAW DFT in our DFT code. rev-vdW-DF2 made the structures and vibrations, from starts that learned potentials proposed, and r²SCAN+rVV10, optB88-vdW and RPBE are single points on those structures. optB88-vdW is close kin to rev-vdW-DF2, so their agreement shows little, and RPBE has no dispersion, so it binds large fragments too weakly. A star marks what is adsorbed. Each fragment is alone in its cell on a clean face, where a film that grows is crowded and rough. Energies are electronic, with no zero-point energy unless they say so. The slab is Mo48Si24, with its lowest 32 atoms held, in a cell of 1.35 nm² by 25 Å, with a dipole correction. Its k-mesh is 2×2 shifted for structures and 3×3 shifted for energies, which are extrapolated from a Gaussian smearing of 0.2 eV. Each energy had a search for lower electronic states. rev-vdW-DF2's also tested for a magnet, and the other methods have spin only where it found one. Wavenumbers are with the slab held still, so by the reduced mass the stretch of a bond to one of its atoms is too low, by up to about half where that atom is much the lighter. Reactants and products are each at their lowest found, and apart, from runs that aren't among those timed here. Atoms count as bonded within 1.22 times the sum of their covalent radii plus 0.1 Å, and hollows of different stacking aren't told apart.", "search": "The learned potential PET-MAD began 18 scans and 40 guesses with the bonds half made, and refined the lowest, which it also tried at 24 other places. Another learned potential climbed from 32 copies of the lowest tops. DFT tried 3 of the lowest paths, and a lower one may exist. Moves between sites and conformers are taken to be faster than the step. One calculator jumped between all these structures, which is the likely cause of any warning on its trajectory's energy.", "known_errors": ["Against 15 barriers of small molecules on Ru, Rh, Ir and NiAl, derived from measurements (three are those of functionals that match molecular beams, one of them RPBE), the mean absolute error was 0.41 eV (46% of the mean size) in rev-vdW-DF2, 0.50 (55%) in r²SCAN+rVV10, 0.35 (39%) in optB88-vdW and 0.16 (18%) in RPBE. On average rev-vdW-DF2 put the 7 from the gas 0.56 eV (77%) too low, the 5 splittings on the surface 0.29 eV (31%) too low and the 3 recombinations 0.28 eV (22%) too high. In rev-vdW-DF2, 29 differences between them of over 0.2 eV (0.87 on average) were 58% off, and 86% had the right sign. So rev-vdW-DF2 missed our pass mark (0.2 eV and 25%, with differences under 50% off and 85% right in sign). RPBE met it. Trends between faces are barely tested. No measured case had a halogen, a precursor or a large ligand, or was on Mo or a silicide.", "A random 162 steps were searched again on PET-MAD alone, about three times as hard and from another seed. In rev-vdW-DF2 its top was over 0.1 eV lower (about 14% of a typical barrier) in 24, and that much higher in 11. Only 10 of the lower ones were converged saddles that lead to the products, and those were at most 0.5 eV lower.", "As a test of the program alone, VASP made r²SCAN+rVV10 single points on the same structures for 1099 steps of smaller fragments without spin. Its barriers differed from our DFT code's by a mean 0.004 eV (0.6% of their mean size), and by at most 0.03."], "outcome": "The top is a saddle that was converged on DFT's forces, with a negative curvature along its mode. DFT relaxations from its two sides gave the structures before and after it. Those could stop at 0.05 eV/Å, so either may be a shelf and no true minimum.", "top_above_the_reactants_eV": {"rev-vdW-DF2": 1.09, "r²SCAN+rVV10": 1.11, "optB88-vdW": 1.18, "RPBE": 1.14, "range": "0.09 eV, 8% of their mean size (0.09 eV without RPBE)"}, "reaction_energy_eV": {"rev-vdW-DF2": 0.27, "r²SCAN+rVV10": 0.26, "optB88-vdW": 0.32, "RPBE": 0.22, "range": "0.10 eV, 37% of their mean size (0.06 eV without RPBE)", "signs": "agree"}, "rates": {"about": "By transition-state theory, at kT/h over the highest in free energy of the top and the two sides, with no tunnelling, diffusion or count of equivalent paths. Where two fragments meet, a constant is per site, and is to be multiplied by both coverages. The adsorbate's atoms vibrate harmonically on a rigid slab, with imaginary modes and those under 50 cm⁻¹ raised to that, which understates the entropy of what is loosely bound.", "°C": [200, 300, 400], "forward": {"rev-vdW-DF2_zero_point_change_to_the_top_eV": -0.04, "rev-vdW-DF2_prefactor_over_the_top_at_300_°C_per_s": "3.1e+12", "log10_rate_constant_per_s": {"rev-vdW-DF2": [1.3, 3.3, 4.7], "r²SCAN+rVV10": [1.1, 3.1, 4.5], "optB88-vdW": [0.4, 2.5, 4.0], "RPBE": [0.8, 2.8, 4.3], "range": [0.9, 0.8, 0.7], "range_without_RPBE": [0.9, 0.8, 0.7]}}, "backward": {"rev-vdW-DF2_zero_point_change_to_the_top_eV": -0.02, "rev-vdW-DF2_prefactor_over_the_top_at_300_°C_per_s": "7.5e+11", "log10_rate_constant_per_s": {"rev-vdW-DF2": [3.4, 4.9, 5.9], "r²SCAN+rVV10": [3.0, 4.6, 5.7], "optB88-vdW": [2.9, 4.5, 5.6], "RPBE": [2.3, 4.0, 5.2], "range": [1.1, 0.9, 0.7], "range_without_RPBE": [0.5, 0.4, 0.3]}}}, "in_rev-vdW-DF2": {"apart": {"SiCl2CH3*": "Si to 1 Mo; Cl to 1 Mo", "CH3*": "C to 1 Si", "SiCl2*": "Cl to 1 Mo; Si to 2 Mo and 1 Si"}, "along_the_path": {"before": {"eV_against_the_top_on_the_structures_mesh": -1.06, "parting_C1–Si5_Å": 1.89, "bonded": "Si to 1 Mo; Cl to 1 Mo"}, "top": {"eV_against_the_top_on_the_structures_mesh": 0.0, "parting_C1–Si5_Å": 2.29, "bonded": "C to 1 Si; Si to 1 Mo and 1 Si; Cl to 1 Mo"}, "after": {"eV_against_the_top_on_the_structures_mesh": -0.74, "parting_C1–Si5_Å": 3.57, "bonded": "C to 1 Si; Si to 2 Mo and 1 Si; Cl to 1 Mo"}}, "at_the_top": {"bonds_to_the_slab_Å": {"C1–Si(s)": [2.14], "Si5–Mo(s)": [2.43], "Si5–Si(s)": [2.53], "Cl6–Mo(s)": [2.73]}, "own_bonds_Å": {"C1–H2": 1.1, "C1–H3": 1.1, "C1–H4": 1.1, "C1–Si5": 2.29, "Si5–Cl6": 2.19, "Si5–Cl7": 2.09}, "bader_charge_e": -0.57, "bader_charges_e": {"C1": -0.69, "H2": 0.05, "H3": 0.06, "H4": 0.04, "Si5": 1.39, "Cl6": -0.7, "Cl7": -0.72}, "work_function_eV": {"clean": 4.7, "with_it": 4.72}, "d_band_centre_of_the_bonded_atoms_when_clean_eV": -0.28, "largest_move_of_a_slab_atom_Å": 0.15, "wavenumbers_cm-1": "253i 48 72 98 121 141 157 183 207 261 357 391 505 602 715 1189 1363 1389 2916 2970 3030", "structure_Å": "C1 0.00 0.00 2.18; H2 -0.14 -0.68 3.03; H3 1.07 -0.09 1.93; H4 -0.16 1.05 2.47; Si5 -2.23 -0.34 1.77; Cl6 -2.11 -2.48 2.21; Cl7 -2.81 0.40 3.64; Si(s) -0.32 -0.42 0.10; Mo(s) -2.76 0.35 -0.50; Mo(s) -1.90 -2.62 -0.52"}}, "run_times": ["a search for a fragment's poses with the learned potential PET-MAD (79 atoms): 524 s on 16 vCPUs (AMD EPYC).", "a search for a step's saddles with the learned potential PET-MAD (79 atoms): 1,247 s on 16 vCPUs (AMD EPYC).", "rev-vdW-DF2 search for a saddle and its ends in our DFT code, with the learned potential PET-MAD choosing the steps, 2 runs (79 atoms): 687 to 701 s each on 16 vCPUs (AMD EPYC).", "rev-vdW-DF2 relaxation of a slab in our DFT code (72 atoms): 31 s on 16 vCPUs (AMD EPYC).", "rev-vdW-DF2 single point on a slab in our DFT code, with a search for lower electronic states, 3 runs (72 to 79 atoms): 15 to 372 s each on 16 vCPUs (AMD EPYC).", "r²SCAN+rVV10 single point on a slab in our DFT code, with a search for lower electronic states, 2 runs (72 to 79 atoms): 108 to 258 s each on 16 vCPUs (AMD EPYC).", "optB88-vdW single point on a slab in our DFT code, with a search for lower electronic states, 2 runs (72 to 79 atoms): 43 to 77 s each on 16 vCPUs (AMD EPYC).", "RPBE single point on a slab in our DFT code, with a search for lower electronic states, 2 runs (72 to 79 atoms): 35 to 69 s each on 16 vCPUs (AMD EPYC).", "searches for saddles and their ends with a learned potential, and not DFT (79 atoms): 21 s on one shared H100.", "rev-vdW-DF2 force constants of an adsorbate by finite differences in our DFT code, 2 runs (79 atoms): 483 to 540 s each on 16 vCPUs (AMD EPYC)."]}